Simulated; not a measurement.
{"material": "amorphous SiO₂/largely crystalline HfO₂ with an oxide layer of 50% La and 50% Pm", "family": "dipole layers between amorphous silica and largely crystalline hafnia", "design": {"dopant": "La", "codopant": "Pm", "share": 50}, "added_cations_1e14_per_cm2": {"La": 3.63, "Pm": 3.63}, "method": "Learned potentials made this structure. NEP89 quenched the two films, and PET-MAD relaxed them, and then, with every mass set to 25 u, melted the middle of the stack at 5000 K, held it at 3200 K for 4.5 ps, cooled it to 1400 K in 9 ps and then to 100 K, and relaxed it. r²SCAN in our DFT code at 500 eV (PAW, Γ point, dipole correction) then relaxed it for up to 12 steps, towards 0.12 eV/Å. Atoms tagged 0 stayed where the potentials put them, and those tagged 2 moved as one body. The undoped stacks' and crystalline oxides' values were calculated beforehand in our DFT code, with the same PAW files. A threshold shift is the vacuum step of a blank, which is the same stack with a layer of HfO₂, less this stack's. The learned potential is poor for open 4f shells, so it melted La in place of Pm, and only the DFT relaxation tells the two apart. There Pm is trivalent, with its 4f electrons held in the core, so their levels are left out of the gap.", "check_against_measurements": "This method missed its check: for six elements, differences between mean shifts were 0.32 V off, where 0.25 was allowed and predicting no change gives 0.44. That supports a large change's direction, and not its size. The other quantities are unchecked. No measured shift was compared for Pm.", "limits": "There is no silicon channel, gate metal or fixed charge, and the layer was put at the interface by hand. The potentials have no explicit long-range electrostatics. PET-MAD's energies favour large dipoles more than r²SCAN's do, so it probably exaggerates differences between layers. The slab's free faces can set its gap. The melt's height is fixed by an assumed volume for each oxide, which the added thickness mostly repeats.", "note": "This is one small glass. Its step scatters from glass to glass by 0.6 to 1.2 V, depending on the layer, so only the mean of many is a prediction. A state's shares are as our DFT code divides it among the atoms, and another division would give other shares.", "caution": "Some of these results are doubtful; see the notes after them.", "zero_of_the_shifts": "The blank only adds HfO₂ to HfO₂, which should shift nothing, yet its vacuum step lies 0.26 ± 0.05 V from that of the stack with no layer, for an unknown cause. So the zero of these shifts is unsure by about that much, and those from the blank were mostly more negative than the measured ones.", "threshold_shift_of_all_cells_V": {"mean": -0.675, "standard_error": 0.064, "cells": 128, "mean_from_the_stack_with_no_layer": -0.411}, "r2SCAN": {"vacuum_step_hafnia_less_silica_eV": -0.781, "slab_gap_eV": 4.172, "highest_filled_state_shares": {"O": 0.93, "Si": 0.0, "Hf": 0.02, "La": 0.03, "Pm": 0.02}, "lowest_empty_state_shares": {"O": 0.4, "Si": 0.0, "Hf": 0.6, "La": 0.0, "Pm": 0.0}, "threshold_shift_V": -0.226, "largest_force_left_eV_per_angstrom": 0.088, "dopants": {"La": {"effective_coordination_number": 4.83, "oxygen_bond_angstrom": 2.401, "share_of_its_oxygens_on_Si": 0.17, "share_of_its_oxygens_on_Hf": 0.72}, "Pm": {"effective_coordination_number": 4.69, "oxygen_bond_angstrom": 2.321, "share_of_its_oxygens_on_Si": 0.35, "share_of_its_oxygens_on_Hf": 0.47}}, "Si_O_Si_bridges": 43, "oxygens_on_one_Si": 10, "O_O_bonds": 0}, "structure_from_the_learned_potentials": {"cell_angstrom": [10.5, 10.5, 30.0], "elements": "O Si O Si O O O O O O Si O Si O O O O Si O Si O O O Si O O Si O O O O Si Si Si O O Si O Si O O O O O O O Si Si Si O Si O Si Si O Si O O O O Si O Si Si O O O O O O Si O O Hf O O Hf Hf Hf Hf O Hf O O Hf O Hf Hf Hf Hf O Hf O O O Hf O O Hf Hf O O O O O O O O O O O Hf Hf O O O O O Hf O Hf Hf O Hf Hf O O O Hf O O O O O O O Hf O O O O O O O O O La O Pm O O O La Pm O O La O O La Pm O Pm O", "tags": "01110011101001001010010001100110000011100011000111010000011110111111101121121222211212222111122112211222212212121121222121121112222112111112121111111111111111111111", "positions_angstrom": [[3.092, 1.121, 7.853], [0.558, 9.382, 10.645], [3.127, 3.394, 15.624], [5.022, 9.191, 12.338], [2.183, 6.984, 6.062], [3.866, 6.94, 8.102], [1.886, 2.3, 9.765], [10.058, 8.307, 9.942], [3.636, 8.856, 13.216], [9.058, 6.115, 8.771], [2.178, 8.162, 13.0], [5.565, 9.463, 7.695], [1.804, 0.98, 8.818], [0.364, 5.949, 10.792], [3.583, 2.873, 6.039], [0.832, 9.074, 6.7], [9.123, 1.975, 10.607], [8.568, 6.41, 7.261], [1.632, 10.174, 9.752], [7.041, 9.083, 8.256], [3.903, 4.361, 8.336], [4.161, 6.101, 15.206], [1.005, 6.893, 8.373], [4.42, 4.039, 6.822], [9.868, 6.897, 6.371], [5.496, 6.004, 9.754], [5.31, 1.588, 11.627], [9.535, 0.22, 5.692], [8.294, 2.97, 8.321], [0.936, 1.755, 12.053], [5.052, 7.874, 11.414], [8.001, 0.454, 6.225], [0.483, 0.132, 6.427], [3.167, 1.306, 6.248], [6.786, 10.088, 5.487], [8.024, 4.979, 6.638], [1.793, 5.594, 11.474], [6.239, 4.696, 12.89], [7.564, 5.025, 12.054], [7.524, 7.674, 7.502], [7.779, 2.079, 6.046], [0.487, 0.898, 7.874], [6.911, 8.543, 9.783], [7.416, 6.648, 11.504], [7.997, 10.326, 7.754], [5.934, 3.531, 7.028], [3.774, 6.914, 6.458], [7.85, 2.771, 9.966], [2.176, 2.541, 11.35], [1.54, 8.543, 11.591], [7.532, 3.424, 6.97], [2.099, 6.486, 12.839], [3.947, 5.738, 9.209], [5.308, 9.598, 6.098], [4.627, 8.132, 5.746], [0.841, 7.464, 6.849], [4.285, 0.281, 5.68], [6.399, 2.027, 10.42], [5.932, 1.73, 13.111], [10.012, 10.204, 11.566], [9.851, 1.331, 11.928], [4.343, 5.45, 5.994], [10.348, 6.765, 9.492], [6.231, 7.227, 10.529], [7.738, 4.228, 10.639], [2.061, 1.112, 14.523], [1.924, 4.063, 11.903], [2.926, 5.897, 10.395], [3.78, 2.274, 11.591], [1.712, 0.873, 5.615], [1.851, 2.376, 15.515], [8.081, 9.805, 18.665], [3.833, 3.133, 22.506], [7.295, 0.807, 14.448], [0.652, 3.438, 15.229], [9.034, 8.38, 24.461], [1.51, 8.65, 18.993], [10.331, 3.129, 24.089], [2.419, 8.381, 22.988], [5.083, 3.129, 24.091], [6.554, 10.129, 22.699], [1.665, 9.998, 15.7], [7.898, 8.335, 20.858], [9.083, 6.628, 22.503], [9.106, 10.013, 20.34], [9.034, 1.382, 24.461], [10.33, 6.628, 24.089], [10.332, 10.128, 24.09], [7.668, 1.379, 22.985], [9.091, 6.513, 20.456], [10.291, 7.953, 19.76], [4.079, 3.016, 20.32], [2.565, 6.921, 18.776], [9.083, 10.128, 22.504], [3.785, 8.382, 24.464], [6.764, 4.941, 18.405], [6.814, 4.951, 16.468], [3.784, 4.886, 24.465], [2.418, 4.882, 22.989], [3.86, 6.796, 20.366], [0.373, 5.847, 16.878], [0.975, 4.879, 24.511], [3.784, 1.382, 24.463], [9.034, 4.881, 24.462], [1.306, 6.631, 22.7], [7.756, 4.866, 20.844], [9.084, 3.129, 22.503], [6.227, 8.378, 24.509], [0.617, 9.141, 17.208], [6.556, 3.129, 22.7], [7.488, 2.508, 15.427], [5.082, 10.128, 24.09], [1.624, 1.378, 18.954], [5.146, 8.397, 20.707], [6.226, 1.379, 24.512], [10.319, 4.971, 20.387], [1.305, 3.129, 22.702], [1.305, 10.131, 22.701], [7.669, 4.879, 22.985], [2.822, 2.986, 18.764], [2.418, 1.38, 22.989], [6.539, 8.262, 19.124], [2.828, 10.192, 18.816], [7.668, 8.38, 22.986], [4.178, 10.175, 20.351], [3.064, 4.906, 20.754], [8.262, 1.342, 20.745], [3.833, 10.13, 22.505], [5.082, 6.628, 24.089], [6.554, 6.629, 22.698], [3.834, 6.632, 22.505], [8.1, 6.561, 18.739], [0.146, 2.654, 19.305], [0.976, 8.38, 24.513], [8.065, 3.364, 18.574], [2.689, 1.402, 20.83], [9.03, 3.232, 20.306], [5.258, 1.359, 20.318], [0.424, 10.416, 19.766], [0.976, 1.378, 24.513], [2.582, 8.448, 20.852], [6.226, 4.878, 24.511], [5.394, 3.589, 18.918], [5.396, 9.84, 18.681], [5.45, 6.409, 19.174], [3.246, 9.178, 16.207], [6.551, 1.245, 18.041], [8.882, 4.961, 12.956], [1.339, 4.814, 18.718], [6.086, 0.266, 15.958], [8.949, 1.421, 13.22], [6.718, 7.962, 17.143], [9.056, 7.958, 16.843], [2.027, 5.607, 15.273], [8.887, 6.842, 14.902], [1.501, 1.412, 16.868], [5.351, 4.015, 14.855], [6.281, 9.24, 13.362], [1.207, 8.533, 14.232], [5.228, 8.419, 15.608], [8.749, 8.203, 13.253], [4.932, 0.001, 11.407], [8.967, 4.367, 15.197], [8.558, 9.663, 14.91]]}, "structure_after_r2SCAN": {"cell_angstrom": [10.5, 10.5, 30.0], "elements": "O Si O Si O O O O O O Si O Si O O O O Si O Si O O O Si O O Si O O O O Si Si Si O O Si O Si O O O O O O O Si Si Si O Si O Si Si O Si O O O O Si O Si Si O O O O O O Si O O Hf O O Hf Hf Hf Hf O Hf O O Hf O Hf Hf Hf Hf O Hf O O O Hf O O Hf Hf O O O O O O O O O O O Hf Hf O O O O O Hf O Hf Hf O Hf Hf O O O Hf O O O O O O O Hf O O O O O O O O O La O Pm O O O La Pm O O La O O La Pm O Pm O", "tags": "01110011101001001010010001100110000011100011000111010000011110111111101121121222211212222111122112211222212212121121222121121112222112111112121111111111111111111111", "positions_angstrom": [[3.092, 1.121, 7.853], [0.557, 9.364, 10.643], [3.074, 3.499, 15.379], [5.026, 9.166, 12.257], [2.183, 6.984, 6.062], [3.866, 6.94, 8.102], [1.877, 2.325, 9.719], [10.056, 8.301, 9.929], [3.649, 8.846, 13.14], [9.058, 6.115, 8.771], [2.187, 8.149, 12.972], [5.565, 9.463, 7.695], [1.804, 0.98, 8.818], [0.361, 5.927, 10.78], [3.583, 2.873, 6.039], [0.832, 9.074, 6.7], [9.116, 1.91, 10.524], [8.568, 6.41, 7.261], [1.621, 10.18, 9.755], [7.041, 9.083, 8.256], [3.903, 4.361, 8.336], [4.104, 6.214, 15.22], [1.005, 6.893, 8.373], [4.42, 4.039, 6.822], [9.868, 6.897, 6.371], [5.515, 5.98, 9.729], [5.302, 1.581, 11.566], [9.535, 0.22, 5.692], [8.294, 2.97, 8.321], [0.921, 1.731, 11.962], [5.062, 7.837, 11.356], [8.001, 0.454, 6.225], [0.483, 0.132, 6.427], [3.167, 1.306, 6.248], [6.786, 10.088, 5.487], [8.024, 4.979, 6.638], [1.788, 5.575, 11.458], [6.242, 4.797, 12.886], [7.605, 5.023, 12.073], [7.524, 7.674, 7.502], [7.779, 2.079, 6.046], [0.487, 0.898, 7.874], [6.936, 8.532, 9.778], [7.481, 6.647, 11.48], [7.997, 10.326, 7.754], [5.934, 3.531, 7.028], [3.774, 6.914, 6.458], [7.844, 2.758, 9.955], [2.173, 2.531, 11.309], [1.548, 8.512, 11.561], [7.532, 3.424, 6.97], [2.104, 6.469, 12.822], [3.947, 5.738, 9.209], [5.308, 9.598, 6.098], [4.627, 8.132, 5.746], [0.841, 7.464, 6.849], [4.285, 0.281, 5.68], [6.381, 2.019, 10.356], [5.936, 1.753, 13.035], [9.999, 10.166, 11.574], [9.844, 1.32, 11.862], [4.343, 5.45, 5.994], [10.347, 6.758, 9.491], [6.27, 7.19, 10.511], [7.748, 4.195, 10.665], [2.008, 1.198, 14.333], [1.927, 4.046, 11.882], [2.924, 5.892, 10.387], [3.772, 2.25, 11.518], [1.712, 0.873, 5.615], [1.789, 2.482, 15.294], [8.171, 10.055, 18.528], [3.952, 3.417, 22.356], [7.314, 1.024, 14.418], [0.596, 3.533, 14.968], [9.152, 8.663, 24.31], [1.582, 8.936, 18.872], [10.449, 3.412, 23.938], [2.538, 8.665, 22.837], [5.201, 3.413, 23.94], [6.672, 10.413, 22.548], [1.683, 10.113, 15.562], [7.975, 8.609, 20.725], [9.201, 6.912, 22.352], [9.215, 10.276, 20.188], [9.152, 1.665, 24.31], [10.449, 6.912, 23.938], [10.45, 10.412, 23.939], [7.786, 1.662, 22.834], [9.204, 6.805, 20.314], [10.385, 8.304, 19.74], [4.159, 3.293, 20.158], [2.594, 7.169, 18.672], [9.201, 10.411, 22.353], [3.903, 8.665, 24.314], [6.876, 5.208, 18.328], [6.949, 5.22, 16.382], [3.902, 5.169, 24.314], [2.536, 5.166, 22.838], [3.936, 7.072, 20.223], [0.45, 5.816, 16.719], [1.093, 5.163, 24.36], [3.902, 1.666, 24.313], [9.152, 5.164, 24.311], [1.424, 6.914, 22.549], [7.872, 5.146, 20.684], [9.203, 3.413, 22.352], [6.346, 8.662, 24.358], [0.657, 9.279, 17.085], [6.674, 3.412, 22.549], [7.568, 2.708, 15.394], [5.2, 10.412, 23.939], [1.72, 1.675, 18.76], [5.22, 8.666, 20.578], [6.345, 1.662, 24.361], [10.444, 5.283, 20.225], [1.423, 3.413, 22.551], [1.424, 10.415, 22.55], [7.787, 5.162, 22.835], [2.922, 3.288, 18.567], [2.536, 1.664, 22.839], [6.622, 8.541, 19.021], [2.904, 10.463, 18.668], [7.786, 8.663, 22.835], [4.255, 10.455, 20.205], [3.144, 5.174, 20.609], [8.392, 1.628, 20.577], [3.952, 10.414, 22.355], [5.2, 6.912, 23.938], [6.673, 6.912, 22.548], [3.952, 6.916, 22.354], [8.211, 6.853, 18.599], [0.282, 2.992, 19.113], [1.094, 8.663, 24.362], [8.181, 3.637, 18.441], [2.772, 1.705, 20.661], [9.172, 3.513, 20.145], [5.335, 1.649, 20.194], [0.5, 10.744, 19.565], [1.094, 1.662, 24.362], [2.679, 8.744, 20.711], [6.345, 5.162, 24.36], [5.49, 3.85, 18.753], [5.493, 10.121, 18.589], [5.543, 6.66, 19.084], [3.316, 9.46, 16.105], [6.669, 1.505, 17.928], [8.907, 4.856, 12.968], [1.473, 5.079, 18.633], [6.128, 0.452, 15.894], [8.928, 1.449, 13.128], [6.735, 8.191, 17.04], [9.06, 8.178, 16.634], [1.975, 5.565, 15.098], [8.901, 6.99, 14.705], [1.498, 1.584, 16.69], [5.367, 4.254, 14.9], [6.29, 9.203, 13.273], [1.258, 8.543, 14.211], [5.205, 8.486, 15.529], [8.596, 8.432, 13.151], [4.947, -0.013, 11.346], [9.016, 4.583, 15.197], [8.548, 9.817, 14.835]]}, "notes_on_the_results": {"known_limit": "Where our DFT code holds a lanthanide's 4f shell in the core, it uses pslibrary's PAW files with an added f projector. That projector was set by agreement with VASP, so a repeat in VASP isn't wholly independent. "}, "run_times": ["melt and quench of 2 cells with the learned potential PET-MAD, 64 runs (164 atoms): 2,078 to 4,706 s each on 4 vCPUs (AMD EPYC, Intel Xeon).", "r²SCAN relaxation in our DFT code, 128 runs (164 atoms): 149 to 1,070 s each on 16 vCPUs (AMD EPYC, Intel Xeon).", "HSE06 single point in our DFT code, 4 runs (164 atoms): 526 to 915 s each on 16 vCPUs (AMD EPYC, Intel Xeon)."]}